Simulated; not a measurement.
{"title": "Co-reactant's ligand exchange, on α-cristobalite SiO₂(101) with 4.9 single silanols per nm²: first Si₂Cl₆ binds at O–H and loses Cl as HCl; and in this step H₂O replaces the grafted group's SiCl₃ with OH, releasing SiHCl₃", "sort": "co-reactant's ligand exchange", "process": "Steps of this sort occur in a co-reactant's half-cycle of atomic layer deposition. These molecules and this surface are one of many combinations that were calculated for comparison, and need not be a working process.", "equation": "O–Si(SiCl₃)Cl₂* + H₂O → O–SiCl₂(OH)* + SiHCl₃", "notation": "A star marks what is bound to the surface. The atoms before a grafted atom count the surface's hydrogens that its ligands have taken, and it may be bonded to more. SiCl₃ is trichlorosilyl.", "surface": "α-cristobalite SiO₂(101) with 4.9 single silanols per nm², carrying the product of O–H* + Si₂Cl₆ → O–Si(SiCl₃)Cl₂* + HCl. Its Si atom is bonded to one O of the face's own", "molecules": ["Si₂Cl₆, hexachlorodisilane (HCDS)", "H₂O, water", "SiHCl₃, trichlorosilane (TCS)"], "series": [{"series": "on α-cristobalite SiO₂(101) with 4.9 single silanols per nm²: first SiCl₃L binds at O–H and loses Cl as HCl; and in this step H₂O replaces the grafted group's L with OH, releasing HL", "what_changes": "the ligand L", "here": "SiCl₃"}, {"series": "on α-cristobalite SiO₂(101) with 4.9 single silanols per nm²: first Si₂Cl₆ binds at O–H and loses Cl as HCl; and in this step H₂O replaces the grafted group's L with OH, releasing HL", "what_changes": "which ligand L reacts", "here": "SiCl₃"}, {"series": "on α-cristobalite SiO₂(101) with 4.9 single silanols per nm²: first Si₂Cl₆ binds at O–H and loses Cl as HCl; and in this step HY replaces the grafted group's SiCl₃ with Y, releasing SiHCl₃", "what_changes": "the molecule HY", "here": "H₂O"}], "method": {"slab": "The slab was cut from the bulk crystal, with two sheets of tetrahedra. Its lowest layers are held at the bulk's places, and their cut bonds are capped with H. Its top was annealed with the learned potential PET-MAD-S 1.6, and r²SCAN+rVV10 then chose among several forms. The cell has r²SCAN+rVV10's own lattice constants. For this record DFT relaxed all but the 40 held atoms of the slab's 118 (Si₃₄H₁₅O₆₄Cl₅), in a periodic cell of 12.86 by 12.86 Å at 99° (1.63 nm²) that is 25 Å high. Any DFT that went into making the slab beforehand, as for its lattice constants, was done in our DFT code, another plane-wave PAW code.", "dft": "Plane-wave PAW DFT in VASP 6.6.1, with a cutoff of 500 eV, the Γ point alone, Gaussian smearing of 0.01 eV and a dipole correction. Each gas is one molecule in a box, at the same cutoff. The PAW datasets are VASP's Cl_h, H_GW, O_GW_new and Si, whose projectors are applied in real space on slabs. Structures were converged on r²SCAN+rVV10's own forces, to 0.03 eV/Å unless a doubt says otherwise, by our optimiser, in which a learned potential only chooses the next point. Each energy is then a single point from a fresh start, with its total moment held at a whole number. Where a closed shell on a slab had orbitals that polarise easily, or a narrow gap, a start with opposed moments was tried too, and a triplet if that won, if the gap was narrow or, in r²SCAN+rVV10, if one atom had filled and empty levels close together. A molecule with a small gap was tried at other total moments. Other methods began from r²SCAN+rVV10's moments, and on a slab kept an open shell's total. The lowest state is given, and that search can miss a lower one. The values in HSE06-D3(BJ), rev-vdW-DF2 and RPBE are such single points on r²SCAN+rVV10's structures, and not those methods' own minima or saddles. RPBE has no dispersion term, so can put a state that dispersion binds, as it does a large adsorbed molecule, far too high. Short launches in RPBE start each run, seed its spins, and print the charges of r²SCAN+rVV10's orbitals, which they then hold still. Their energies and forces, of which VASP can warn, aren't used.", "search": "Paths were searched with the potential PET-MAD (PET-MAD-S 1.6, learned from r²SCAN without spin), with D3(BJ) added. From 1 choice of reacting atoms it relaxed 190 poses with the bonds half made, tried to climb from 8 of them to saddles, and drove the bonds from 52 other starts, and found 1 path. A second learned potential made 65 further searches for saddles and relaxed 200 poses of the adsorbed gas. One of the lowest paths was then tried in DFT. Each saddle has a negative curvature in DFT, and was followed down on both sides. A lower path, or another reaction altogether, may exist. Any barrier between the gas and the path's start wasn't searched for in DFT.", "clusters": "A value “on a cluster” is the slab's in HSE06-D3(BJ), plus the named method's less HSE06-D3(BJ)'s on H3Cl5O2Si2, which is cut from each structure around the reacting atoms, with H on its 1 cut bonds. A gas is its own cluster. Those runs are PySCF's, all-electron and scalar-relativistic (X2C), with density fitting and no counterpoise correction. The functionals are in x2c-TZVPPall with added diffuse functions, and the VV10 and rVV10 terms are evaluated on densities that were converged without them. CCSD(T) is on restricted Hartree–Fock orbitals in x2c-TZVPPall, with a frozen core, and without the empty natural orbitals that MP2 and HSE06 hardly fill. MP2 adds those orbitals and the step to x2c-QZVPPall with diffuse functions, without extrapolating. Whatever the cluster leaves out, such as most of a molecule's binding by dispersion, stays the hybrid's. As a test of the cut, the change from r²SCAN+rVV10 to HSE06-D3(BJ) in the barrier differs by 0.02 eV between cluster and slab, or 1% of that value. In six other cases, ωB97M-V's values on a cluster lay a mean 0.07 eV (6%) from its values on the whole slab in our DFT code, mostly binding more, and 0.19 eV (25%) for one adsorption.", "zero_point_terms": "They are harmonic, from the vibrations of 11 atoms at and around the reacting bonds, with all the others held. Each is for r²SCAN+rVV10's own states, and needn't suit a method whose value is between others. DFT's are from central differences of 0.03 Å, which soften the turning of an X–H, so that a free H₂'s or HF's reads up to about 200i cm⁻¹. "}, "known_errors": ["This sort of step missed our check against measurements. Against 4 measured apparent activation energies, of silanes with silica's OH and of water with Al–CH₃, with zero-point terms added, r²SCAN+rVV10 was off by 0.27 eV on average (31% of their mean size), and too low in 2. On the same structures the error was 0.26 eV (30%) in HSE06-D3(BJ), 0.28 eV (33%) in rev-vdW-DF2, 0.48 eV (56%) in RPBE. Of 5 differences over 0.3 eV between those cases, r²SCAN+rVV10 had the right sign in 3, and was off by 0.45 eV (55%) on average. One reference was measured in supercritical CO₂, and one is our slope through two measured rates. No barrier of a metal precursor, or on a nitride, was checked. As a rough test of energies, one molecule's ligand exchanges in r²SCAN+rVV10 released this share of a whole cycle's measured heat, which includes the film's condensation: 72% for Al₂O₃. These checks, and any counts of repeated searches, are from calculations in our DFT code, another code. On our DFT code's structures for 81 cases, VASP's barriers and energies differed from that code's by a mean 0.016 eV in r²SCAN+rVV10 (1.4% of their mean size), by 0.009 eV or less in HSE06-D3(BJ) and RPBE (under 1%), and by 0.031 eV in rev-vdW-DF2 (3%). In the 38 quickest of 64 cases that were repeated whole, r²SCAN+rVV10's values differed by a median 0.013 eV (1%). But three of those searches ended with another path or site, and had values up to fourfold, or 1.5 eV, apart.", "In 97 random steps of this kind, searched with one potential, a second search with twice the tries found a path more than 0.1 eV lower, or one with no barrier, in 16, where barriers averaged 0.9 eV. Three slower ones hadn't ended, and neither search can find a mechanism that wasn't among its routes.", "In our DFT code, a finer k-mesh moved barriers and reaction energies by under 0.01 eV on average (under 1%), and by 0.17 eV at most.", "Energies are electronic ones, extrapolated to no smearing, with no zero-point, thermal or entropy terms and no spin–orbit coupling. They hold for this slab and coverage, and the slab's size wasn't varied for this case."], "doubts": ["Some of these results are doubtful; see the notes after them."], "reacting_bonds": {"site_and_mechanism": "at the grafted Si, with the molecule's hydrogen going straight to the SiCl₃", "bonds_to_form": ["H120–Si114", "Si112–O119"], "bonds_to_break": ["O119–H120", "Si112–Si114"]}, "outcome": "Two saddles were found on the path.", "values": [{"quantity": "barrier", "definition": "The energy of saddle 1 less that of the adsorbed complex. It's the path's largest rise from a minimum to a later saddle. The path itself starts 0.50 eV above the latter, and no barrier between those two was calculated.", "eV": {"r²SCAN+rVV10": 1.81, "CCSD(T) on a cluster": 2.02, "HSE06-D3(BJ)": 1.87, "rev-vdW-DF2": 1.69, "RPBE": 2.0, "ωB97M-V on a cluster": 1.79}, "agreement": "The slab's 3 methods with dispersion span 0.18 eV, or 10% of r²SCAN+rVV10's value.", "zero_point_term_to_add_eV": {"r²SCAN+rVV10": -0.11}}, {"quantity": "saddle's energy from the gas", "definition": "The energy of saddle 1 less that of the reactants apart. It's negative where the saddle lies below the gas's level.", "eV": {"r²SCAN+rVV10": 1.13, "CCSD(T) on a cluster": 1.35, "HSE06-D3(BJ)": 1.18, "rev-vdW-DF2": 1.05, "RPBE": 1.59, "ωB97M-V on a cluster": 1.11}, "agreement": "The slab's 3 methods with dispersion agree on the sign, and span 0.13 eV, or 12% of r²SCAN+rVV10's value. RPBE, without dispersion, has the same sign as r²SCAN+rVV10.", "zero_point_term_to_add_eV": {"r²SCAN+rVV10": 0.0}}, {"quantity": "reverse barrier", "definition": "The energy of saddle 1 less that of the path's end. It's the largest such rise on the way back from the path's end.", "eV": {"r²SCAN+rVV10": 2.52, "CCSD(T) on a cluster": 2.82, "HSE06-D3(BJ)": 2.44, "rev-vdW-DF2": 2.24, "RPBE": 2.49, "ωB97M-V on a cluster": 2.61}, "agreement": "The slab's 3 methods with dispersion span 0.28 eV, or 11% of r²SCAN+rVV10's value.", "zero_point_term_to_add_eV": {"r²SCAN+rVV10": -0.03}}, {"quantity": "adsorption energy", "definition": "The energy of the adsorbed complex less that of the reactants apart. It's negative where the gas binds, before it reacts. Only places near the reacting sites were searched.", "eV": {"r²SCAN+rVV10": -0.69, "CCSD(T) on a cluster": -0.67, "HSE06-D3(BJ)": -0.68, "rev-vdW-DF2": -0.64, "RPBE": -0.41, "ωB97M-V on a cluster": -0.68}, "agreement": "The slab's 3 methods with dispersion agree on the sign, and span 0.05 eV, or 7% of r²SCAN+rVV10's value. RPBE, without dispersion, has the same sign as r²SCAN+rVV10.", "zero_point_term_to_add_eV": {"r²SCAN+rVV10": 0.1}}, {"quantity": "reaction energy", "definition": "The energy of the products apart less that of the reactants apart. It's negative where the step releases energy. The surface after was relaxed from this path's end, and may not be in its lowest form.", "eV": {"r²SCAN+rVV10": -0.9, "CCSD(T) on a cluster": -0.9, "HSE06-D3(BJ)": -0.67, "rev-vdW-DF2": -0.72, "RPBE": -1.16, "ωB97M-V on a cluster": -0.92}, "agreement": "The slab's 3 methods with dispersion agree on the sign, and span 0.23 eV, or 26% of r²SCAN+rVV10's value. RPBE, without dispersion, has the same sign as r²SCAN+rVV10.", "zero_point_term_to_add_eV": {"r²SCAN+rVV10": 0.02}}, {"quantity": "reaction energy to the lowest product found", "definition": "The same equation's energy, to the lowest product of a separate search over sites and conformers, which a learned potential proposed and DFT relaxed. No path to that product was calculated. This case's series take this value. Its route or site, before it relaxed: at the grafted Si, with the molecule's hydrogen going straight to the SiCl₃.", "eV": {"r²SCAN+rVV10": -1.3, "HSE06-D3(BJ)": -1.03, "rev-vdW-DF2": -1.1, "RPBE": -1.41}, "agreement": "The slab's 3 methods with dispersion agree on the sign, and span 0.27 eV, or 21% of r²SCAN+rVV10's value. RPBE, without dispersion, has the same sign as r²SCAN+rVV10."}, {"quantity": "reaction energy before anything leaves", "definition": "The energy of the path's end less that of the reactants apart.", "eV": {"r²SCAN+rVV10": -1.4, "CCSD(T) on a cluster": -1.47, "HSE06-D3(BJ)": -1.26, "rev-vdW-DF2": -1.19, "RPBE": -0.9, "ωB97M-V on a cluster": -1.5}, "agreement": "The slab's 3 methods with dispersion agree on the sign, and span 0.21 eV, or 15% of r²SCAN+rVV10's value. RPBE, without dispersion, has the same sign as r²SCAN+rVV10.", "zero_point_term_to_add_eV": {"r²SCAN+rVV10": 0.03}}, {"quantity": "desorption energy of what leaves", "definition": "The energy of the products apart less that of the path's end. It includes the surface's relaxation afterwards, and no barrier to it was searched for.", "eV": {"r²SCAN+rVV10": 0.5, "CCSD(T) on a cluster": 0.57, "HSE06-D3(BJ)": 0.59, "rev-vdW-DF2": 0.47, "RPBE": -0.26, "ωB97M-V on a cluster": 0.58}, "agreement": "The slab's 3 methods with dispersion agree on the sign, and span 0.12 eV, or 24% of r²SCAN+rVV10's value. RPBE, without dispersion, has the opposite sign to r²SCAN+rVV10.", "zero_point_term_to_add_eV": {"r²SCAN+rVV10": -0.01}}], "rate_constants": {"about": "log₁₀ of rates in s⁻¹ over one saddle at one site, by harmonic transition-state theory. Each takes its method's energies, and r²SCAN+rVV10's quantum vibrations of the atoms that the zero-point terms cover, with those under 50 cm⁻¹ raised to that. The spread is that of the methods with dispersion. It isn't the whole error, since tunnelling, other paths, anharmonic motion and the other atoms' entropy are left out. None is given where a barrier is too low for the theory, or from a molecule that the method binds by under 3kT. They haven't been checked against measurements, and aren't rates of growth or etching.", "tables": [{"of": "From the gas over saddle 1. It's for a free site and an ideal gas at 1 Torr, and holds while adsorbed molecules mostly desorb again. None is given where they would mostly fill the site.", "rates": [{"celsius": 100, "log10_per_second": {"r²SCAN+rVV10": -13.1, "CCSD(T) on a cluster": -16.1, "HSE06-D3(BJ)": -13.8, "rev-vdW-DF2": -12.1, "RPBE": -19.3, "ωB97M-V on a cluster": -12.9}, "spread_in_decades": 4.0}, {"celsius": 200, "log10_per_second": {"r²SCAN+rVV10": -10.0, "CCSD(T) on a cluster": -12.3, "HSE06-D3(BJ)": -10.6, "rev-vdW-DF2": -9.2, "RPBE": -14.9, "ωB97M-V on a cluster": -9.8}, "spread_in_decades": 3.1}, {"celsius": 300, "log10_per_second": {"r²SCAN+rVV10": -7.9, "CCSD(T) on a cluster": -9.9, "HSE06-D3(BJ)": -8.4, "rev-vdW-DF2": -7.3, "RPBE": -12.0, "ωB97M-V on a cluster": -7.8}, "spread_in_decades": 2.6}, {"celsius": 400, "log10_per_second": {"r²SCAN+rVV10": -6.5, "CCSD(T) on a cluster": -8.1, "HSE06-D3(BJ)": -6.9, "rev-vdW-DF2": -5.9, "RPBE": -9.9, "ωB97M-V on a cluster": -6.4}, "spread_in_decades": 2.2}]}, {"of": "From the adsorbed complex over saddle 1. The molecule can desorb instead, so this doesn't rank gases by how readily they react.", "rates": [{"celsius": 100, "log10_per_second": {"r²SCAN+rVV10": -10.8, "CCSD(T) on a cluster": -13.6, "HSE06-D3(BJ)": -11.5, "rev-vdW-DF2": -9.1, "RPBE": -13.3, "ωB97M-V on a cluster": -10.5}, "spread_in_decades": 4.5}, {"celsius": 200, "log10_per_second": {"r²SCAN+rVV10": -5.9, "CCSD(T) on a cluster": -8.1, "HSE06-D3(BJ)": -6.5, "rev-vdW-DF2": -4.6, "RPBE": -7.9, "ωB97M-V on a cluster": -5.7}, "spread_in_decades": 3.5}, {"celsius": 300, "log10_per_second": {"r²SCAN+rVV10": -2.8, "CCSD(T) on a cluster": -4.6, "HSE06-D3(BJ)": -3.3, "rev-vdW-DF2": -1.7, "RPBE": -4.4, "ωB97M-V on a cluster": -2.6}, "spread_in_decades": 2.9}, {"celsius": 400, "log10_per_second": {"r²SCAN+rVV10": -0.6, "CCSD(T) on a cluster": -2.1, "HSE06-D3(BJ)": -1.0, "rev-vdW-DF2": 0.4, "RPBE": -2.0, "ωB97M-V on a cluster": -0.4}, "spread_in_decades": 2.5}]}, {"of": "Backwards from the path's end over saddle 1. The molecule can desorb instead, so this doesn't rank gases by how readily they react.", "rates": [{"celsius": 100, "log10_per_second": {"r²SCAN+rVV10": -22.1, "CCSD(T) on a cluster": -26.0, "HSE06-D3(BJ)": -21.0, "rev-vdW-DF2": -18.3, "RPBE": null, "ωB97M-V on a cluster": -23.2}, "spread_in_decades": 7.7}, {"celsius": 200, "log10_per_second": {"r²SCAN+rVV10": -15.0, "CCSD(T) on a cluster": -18.1, "HSE06-D3(BJ)": -14.1, "rev-vdW-DF2": -12.0, "RPBE": null, "ωB97M-V on a cluster": -15.9}, "spread_in_decades": 6.1}, {"celsius": 300, "log10_per_second": {"r²SCAN+rVV10": -10.3, "CCSD(T) on a cluster": -12.9, "HSE06-D3(BJ)": -9.6, "rev-vdW-DF2": -7.9, "RPBE": null, "ωB97M-V on a cluster": -11.1}, "spread_in_decades": 5.0}, {"celsius": 400, "log10_per_second": {"r²SCAN+rVV10": -7.1, "CCSD(T) on a cluster": -9.3, "HSE06-D3(BJ)": -6.5, "rev-vdW-DF2": -5.0, "RPBE": null, "ωB97M-V on a cluster": -7.8}, "spread_in_decades": 4.3}]}]}, "notes": ["Where two minima follow each other on the path, the saddle between them wasn't located. They can differ in conformation or in bonding.", "HSE06-D3(BJ)'s exact exchange is on VASP's coarser grid (PRECFOCK = Fast). "], "states": {"about": "All of these are r²SCAN+rVV10's, unless a key names another method. An atom's number is its place in the cell, and a bonded neighbour is any atom within about 1.3 times the sum of the covalent radii, which at a saddle can be a mere contact. Energies count from the surface before the step, with any arriving gas far away. An imaginary wavenumber is from DFT's curvature along a direction that the optimiser's model gave, so its size is roughly a lower limit. Stiff vibrations are the harmonic ones above 1300 cm⁻¹, of the atoms around the reacting bonds alone. A slab's gap and edges are those of the whole thin slab at its k-points, surface states and underside included, so they aren't the material's own. Where a molecule has no bound empty level, its LUMO is a state of its box. The dipole is the whole cell's, and is positive where its positive end is on top. Bader's charges are from VASP's smooth valence density, in basins that critic2 found, and in tests lay up to 0.23 e from those of our DFT code (about 6% of Si's, and 10% of H's). Bader's charges are left out where their basins were doubtful, and on a slab with covalent bonds between like atoms, where their signs can mislead. Hirshfeld's are on another scale, and are usually several times smaller. ", "in_order": [{"state": "the surface before the step", "is": "a minimum", "lengths_Å": {"Si112–Si114": 2.34}, "bonded_neighbours_Å": {"Si114": "Cl115 2.03, Cl116 2.04, Cl113 2.04, Si112 2.34"}, "hirshfeld_charges_e": {"Si112": 0.33, "Si114": 0.26}, "gap_eV": {"r²SCAN+rVV10": 6.02, "HSE06-D3(BJ)": 6.8}, "band_edges_from_the_vacuum_eV": {"r²SCAN+rVV10": {"highest_filled": -7.78, "lowest_empty": -1.76}, "HSE06-D3(BJ)": {"highest_filled": -8.32, "lowest_empty": -1.52}}, "dipole_e_Å": -0.11}, {"state": "the arriving gas", "is": "a molecule of H₂O", "lengths_Å": {"O119–H120": 0.96}, "stiff_vibrations_per_cm": [1629, 3778, 3882], "bonded_neighbours_Å": {"O119": "H120 0.96, H121 0.96", "H120": "O119 0.96"}, "bader_charges_e": {"O119": -1.25, "H120": 0.62}, "hirshfeld_charges_e": {"O119": -0.31, "H120": 0.15}, "homo_lumo_gap_eV": {"r²SCAN+rVV10": 7.19, "HSE06-D3(BJ)": 7.95}}, {"state": "the adsorbed complex", "is": "a minimum off the path, the lowest that was found with the gas whole, which may lie at another site", "energy_eV": -0.69, "lengths_Å": {"O119–H120": 0.98, "H120–O100": 1.81, "O119–H111": 1.82}, "stiff_vibrations_per_cm": [1649, 3432, 3831], "bonded_neighbours_Å": {"O100": "H104 0.97, Si76 1.64", "H111": "O108 0.97", "O119": "H121 0.96, H120 0.98", "H120": "O119 0.98"}, "bader_charges_e": {"O100": -1.48, "H111": 0.7, "O119": -1.32, "H120": 0.68, "sum over the atoms from the gas": 0.02}, "hirshfeld_charges_e": {"O100": -0.26, "H111": 0.12, "O119": -0.21, "H120": 0.13}, "gap_eV": {"r²SCAN+rVV10": 6.07, "HSE06-D3(BJ)": 6.85}, "dipole_e_Å": 0.22}, {"state": "the path's start", "is": "a minimum", "energy_eV": -0.18, "lengths_Å": {"H120–Si114": 3.37, "Si112–O119": 3.1, "O119–H120": 0.96, "Si112–Si114": 2.35}}, {"state": "saddle 1", "is": "a saddle", "energy_eV": 1.13, "lengths_Å": {"H120–Si114": 2.54, "Si112–O119": 1.72, "O119–H120": 1.14, "Si112–Si114": 3.17}, "angles_deg": {"O119–H120–Si114": 107, "Si112–Si114–H120": 51, "H120–O119–Si112": 121, "Si114–Si112–O119": 71}, "stiff_vibrations_per_cm": [1321, 1495, 3681], "bonded_neighbours_Å": {"Si114": "Cl116 2.09, Cl113 2.13, Cl115 2.35", "O119": "H121 0.97, H120 1.14, Si112 1.72", "H120": "O119 1.14, Cl115 1.63"}, "bader_charges_e": {"Si112": 3.04, "Si114": 1.52, "O119": -1.42, "H120": 0.6}, "hirshfeld_charges_e": {"Si112": 0.47, "Si114": 0.17, "O119": -0.15, "H120": 0.09}, "gap_eV": {"r²SCAN+rVV10": 4.13, "HSE06-D3(BJ)": 4.7}, "dipole_e_Å": 0.3, "other_bonds_since_the_reactants": "Cl115–H120 formed"}, {"state": "intermediate 1", "is": "a minimum", "energy_eV": 0.75, "lengths_Å": {"H120–Si114": 2.99, "Si112–O119": 1.65, "O119–H120": 1.67, "Si112–Si114": 4.45}, "other_bonds_since_the_reactants": "Cl115–H120 formed"}, {"state": "intermediate 2", "is": "a minimum", "energy_eV": 0.65, "lengths_Å": {"H120–Si114": 2.98, "Si112–O119": 1.72, "O119–H120": 1.03, "Si112–Si114": 4.3}}, {"state": "saddle 2", "is": "a saddle", "energy_eV": 0.92, "lengths_Å": {"H120–Si114": 2.52, "Si112–O119": 1.73, "O119–H120": 1.0, "Si112–Si114": 4.63}, "angles_deg": {"O119–H120–Si114": 120, "Si112–Si114–H120": 18, "H120–O119–Si112": 117, "Si114–Si112–O119": 24}, "stiff_vibrations_per_cm": [1554, 2018, 3220], "bonded_neighbours_Å": {"Si114": "Cl115 2.10, Cl113 2.12, Cl116 2.30", "O119": "H120 1.00, H121 1.08, Si112 1.73", "H120": "O119 1.00"}, "bader_charges_e": {"Si112": 3.09, "Si114": 1.5, "O119": -1.42, "H120": 0.65}, "hirshfeld_charges_e": {"Si112": 0.51, "Si114": 0.15, "O119": -0.14, "H120": 0.16}, "gap_eV": {"r²SCAN+rVV10": 4.27, "HSE06-D3(BJ)": 4.92}, "dipole_e_Å": -0.01}, {"state": "the path's end", "is": "a minimum", "energy_eV": -1.4, "lengths_Å": {"H120–Si114": 1.46, "Si112–O119": 1.62, "O119–H120": 3.15, "Si112–Si114": 4.65}, "stiff_vibrations_per_cm": [2328, 3805], "bonded_neighbours_Å": {"Si114": "H120 1.46, Cl115 2.02, Cl113 2.02, Cl116 2.07", "O119": "H121 0.96, Si112 1.62", "H120": "Si114 1.46"}, "bader_charges_e": {"Si112": 3.1, "Si114": 2.8, "O119": -1.48, "H120": -0.58}, "hirshfeld_charges_e": {"Si112": 0.48, "Si114": 0.35, "O119": -0.29, "H120": -0.06}, "gap_eV": {"r²SCAN+rVV10": 6.6, "HSE06-D3(BJ)": 7.66}, "dipole_e_Å": 0.03}, {"state": "the surface after the step", "is": "a minimum", "lengths_Å": {"Si112–O119": 1.62}, "stiff_vibrations_per_cm": [3862], "bonded_neighbours_Å": {"O119": "H121 0.96, Si112 1.62"}, "bader_charges_e": {"Si112": 3.09, "O119": -1.47}, "hirshfeld_charges_e": {"Si112": 0.48, "O119": -0.29}, "gap_eV": {"r²SCAN+rVV10": 6.56, "HSE06-D3(BJ)": 7.53}, "band_edges_from_the_vacuum_eV": {"r²SCAN+rVV10": {"highest_filled": -7.74, "lowest_empty": -1.18}, "HSE06-D3(BJ)": {"highest_filled": -8.66, "lowest_empty": -1.13}}, "dipole_e_Å": 0.32}, {"state": "the leaving gas", "is": "a molecule of SiHCl₃", "lengths_Å": {"H120–Si114": 1.47}, "stiff_vibrations_per_cm": [2302], "bonded_neighbours_Å": {"Si114": "H120 1.47, Cl116 2.03, Cl115 2.03, Cl113 2.03", "H120": "Si114 1.47"}, "bader_charges_e": {"Si114": 2.84, "H120": -0.61}, "hirshfeld_charges_e": {"Si114": 0.35, "H120": -0.06}, "homo_lumo_gap_eV": {"r²SCAN+rVV10": 7.49, "HSE06-D3(BJ)": 8.24}}]}, "structures": {"about": "Positions in Å of the reacting groups and the atoms that hold them, with the vacuum along +z. The slab is periodic in its plane, so two bonded atoms may be printed a cell apart. The minima and saddles are r²SCAN+rVV10's."}, "notes_on_the_results": {"doubts": ["The path's start lies 0.50 eV above the adsorbed complex. No path up to it was converged, so a higher saddle may lie there. Or a much easier way may start from that complex.", "By intermediate 1, Cl115–H120 formed too. The equation doesn't show that, and the energies include it."]}, "run_times": ["search for the lowest product with the learned potential PET-MAD and D3(BJ), 2 runs (120 to 121 atoms): 436 to 562 s each on 16 vCPUs (AMD EPYC).", "first guesses at the step's saddles with the learned potential PET-MAD and D3(BJ), 2 runs (120 to 121 atoms): 309 to 345 s each on 16 vCPUs (AMD EPYC).", "relaxations with a learned potential, and not DFT, 3 runs (116 to 121 atoms): 10 to 37 s each on one shared H100.", "checks of the proposed structures with the learned potential PET-MAD and D3(BJ), 3 runs (120 to 121 atoms): 36 to 49 s each on 8 vCPUs (AMD EPYC, Intel Xeon).", "search for the step's paths with the learned potential PET-MAD and D3(BJ) (121 atoms): 13,813 s on 16 vCPUs (AMD EPYC).", "searches for saddles and their ends with a learned potential, and not DFT, 2 runs (121 atoms): 11 to 404 s each on one shared H100.", "single points of a molecule or a capped cluster in HSE06-D3(BJ), ωB97M-V, r²SCAN+rVV10, in a triple-zeta basis, in PySCF, 8 runs (3 to 12 atoms): 15 to 141 s each on 8 vCPUs (AMD EPYC, Intel Xeon).", "CCSD(T) of a molecule or a capped cluster in a triple-zeta basis, with MP2 in a quadruple-zeta one, in PySCF, 5 runs (9 to 12 atoms): 155 to 609 s each on 16 vCPUs (AMD EPYC, Intel Xeon).", "CCSD(T) of a molecule or a capped cluster in a triple-zeta basis, with MP2 in a quadruple-zeta one, in PySCF, 3 runs (3 to 7 atoms): 9 to 46 s each on 8 vCPUs (AMD EPYC, Intel Xeon)."]}